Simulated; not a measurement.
{"material": "amorphous Al₆₀Si₂₁Ge₁₀Y₉ oxide", "family": "silicate glasses and oxynitrides", "design": {"base": "Al", "second": "Si", "second_percent": 21, "third": "Ge", "third_percent": 10, "fourth": "Y", "fourth_percent": 9, "nitrogen": 0}, "nominal_atomic_percent": {"Al": 22.6, "Ge": 3.77, "O": 62.34, "Si": 7.91, "Y": 3.39}, "method": "One cell of this glass, which learned potentials quenched from the melt and DFT then relaxed. One cell's values scatter about the glass's. Springs kept the hot anions from pairing. So fast a quench leaves more disorder than a real glass has, and the composition may really crystallise or unmix. VASP then calculated the cells in r²SCAN+rVV10 at one k-point, without spin. A cell counts as relaxed if no force is over 0.15 eV/Å. A learned potential proposes how the ions follow a strain or a field, and directions in which it slides are pinned. That can leave one cell's modulus a fifth too high. The moduli are Voigt's averages, an upper bound. Neighbours are counted within 1.32 times the cation's usual distance to its three nearest anions, and their means are over the cations. The mean bond length averages each kind of bond's median. The formation energy is from the elements' crystals and molecules, whose runs had their own cutoff and k-meshes, with no correction. The electrons' responses are plain r²SCAN's. The spectrum is of independent electrons on a finer mesh, with the empty bands raised by HSE06's shift. Tauc's line is fitted where α is 30,000 to 200,000 per cm, and no gap is given where it ends well below the cells' lowest transitions. The index is at 633 nm, from ε∞ in a finite field, with that spectrum's dispersion.", "check_against_measurements": {"summary": "Against measurements on dense films and bulk glasses of oxides and oxynitrides, this method's mean error, and its root-mean-square error in a change, were: density 1% low and 5% (45 cases); Young's modulus 18% low and 21% (29 cases); index 1% high and 3% (34 cases); dielectric constant κ 3% low and 37% (76 cases); Tauc gap 13% low and 23% (31 cases, and 1 with no value). Over amorphous materials of all sorts, they were 1% high and 2% for 50 bond lengths, and 1% high and 13% for 53 coordination numbers. No formation energy or thermal conductivity was compared.", "properties": {"density": {"bar": "met", "least_change_taken_as_resolved": "12%"}, "Young's modulus": {"bar": "missed, with an error in a change of 21% (23% among films), against a bar of 11% and 64% for predicting no change", "least_change_taken_as_resolved": "26%"}, "refractive index": {"bar": "missed, with an error in a change of 4.1% among films, against a bar of 3.5% and 19% for predicting no change", "least_change_taken_as_resolved": "7%"}, "dielectric constant κ": {"bar": "missed, with an error in a change of 37% (45% among films), against a bar of 15% and 90% for predicting no change", "least_change_taken_as_resolved": "57%"}, "Tauc gap": {"bar": "missed, with an error in a change of 23%, against a bar of 9% and 39% for predicting no change", "least_change_taken_as_resolved": "26%"}, "mean bond length": {"bar": "missed, with an error in a change of 2.7% among films, against a bar of 2% and 22% for predicting no change", "least_change_taken_as_resolved": "4%"}, "mean coordination number": {"bar": "missed, with an error in a change of 13% (15% among films), against a bar of 10% and 69% for predicting no change", "least_change_taken_as_resolved": "17%"}}}, "atoms_in_the_cell": {"Al": 23, "Ge": 4, "O": 63, "Si": 8, "Y": 3}, "density_g_per_cm3": 3.295, "youngs_modulus_gpa": 111.834, "mean_coordination": 4.526, "mean_bond_length_angstrom": 1.819, "formation_energy_ev_per_atom": -3.018, "static_dielectric_constant": 7.468, "refractive_index": 1.664, "tauc_gap_ev": 5.786, "bulk_modulus_gpa": 97.872, "shear_modulus_gpa": 42.699, "electronic_dielectric_constant": 2.725, "hse06_gap_between_levels_at_gamma_ev": 4.757, "failures": [], "structure_from_the_learned_potential": {"cubic_cell_side_angstrom": 10.68, "positions_angstrom": {"Al": [[9.873, 5.665, 7.721], [8.616, 0.557, 2.537], [10.621, 3.262, 9.038], [0.94, 6.364, 9.998], [7.544, 6.441, 10.112], [4.593, 3.935, 2.238], [7.106, 10.307, 7.665], [1.769, 7.685, 3.876], [1.344, 10.407, 2.32], [3.292, 10.388, 0.288], [1.699, 4.922, 1.789], [5.788, 4.924, 5.24], [0.535, 9.194, 9.989], [2.409, 1.278, 8.704], [9.404, 6.406, 4.459], [4.118, 5.802, 0.043], [0.128, 3.819, 5.335], [10.613, 7.448, 2.04], [2.88, 1.908, 1.587], [5.59, 8.206, 0.48], [6.383, 2.159, 1.729], [4.499, 6.068, 7.472], [2.264, 10.349, 5.633]], "Ge": [[3.234, 8.335, 8.987], [8.201, 9.763, 10.361], [4.878, 6.905, 3.133], [4.678, 3.53, 9.273]], "O": [[7.104, 8.617, 7.222], [1.261, 2.539, 8.246], [2.984, 0.5, 7.039], [9.12, 6.763, 2.743], [5.865, 6.443, 10.523], [9.458, 10.671, 3.947], [9.745, 4.717, 4.25], [0.823, 10.539, 8.698], [4.278, 5.763, 1.933], [8.761, 0.351, 7.323], [4.032, 2.222, 8.433], [2.824, 1.401, 10.573], [3.901, 7.668, 7.567], [1.381, 0.346, 4.175], [0.108, 4.111, 1.683], [5.943, 0.659, 6.794], [1.535, 9.788, 0.594], [6.998, 3.748, 5.494], [4.128, 4.907, 6.232], [7.018, 10.537, 9.39], [9.556, 9.413, 9.287], [8.085, 4.832, 0.029], [4.663, 2.017, 2.054], [4.969, 9.885, 0.695], [7.218, 2.291, 0.217], [1.005, 1.512, 1.972], [7.452, 8.18, 0.017], [0.778, 8.812, 2.86], [8.783, 3.083, 8.78], [9.169, 2.244, 2.216], [4.059, 10.534, 5.018], [6.085, 6.304, 4.207], [1.856, 3.87, 5.128], [3.516, 7.797, 3.766], [6.9, 0.759, 2.689], [0.647, 6.472, 7.162], [3.373, 10.022, 9.22], [1.291, 6.38, 2.677], [4.054, 5.206, 8.913], [6.395, 3.721, 8.825], [2.211, 5.564, 0.207], [0.208, 7.249, 4.814], [10.093, 2.212, 5.126], [4.427, 4.215, 4.035], [6.168, 6.136, 6.888], [10.636, 5.102, 9.253], [5.743, 8.16, 2.283], [4.583, 3.983, 0.291], [2.739, 3.584, 2.152], [3.871, 7.667, 10.502], [8.989, 10.258, 1.144], [8.296, 6.466, 8.435], [4.11, 2.363, 5.669], [8.598, 6.635, 5.993], [10.597, 7.482, 0.296], [1.895, 8.601, 5.704], [9.936, 4.15, 6.845], [6.478, 3.808, 2.368], [10.167, 8.741, 7.017], [0.399, 0.161, 6.296], [10.44, 2.338, 10.505], [1.521, 7.87, 9.155], [3.067, 0.122, 2.169]], "Si": [[10.214, 10.259, 7.684], [4.415, 0.904, 6.282], [7.476, 7.087, 7.068], [3.438, 3.759, 5.259], [10.56, 2.513, 1.37], [10.583, 0.7, 4.834], [0.574, 7.813, 6.312], [7.631, 3.438, 9.872]], "Y": [[8.252, 2.623, 6.645], [5.015, 10.261, 2.933], [8.522, 4.496, 2.375]]}}, "structure_relaxed_by_dft": {"cubic_cell_side_angstrom": 10.67, "positions_angstrom": {"Al": [[9.87, 5.616, 7.761], [8.611, 0.55, 2.555], [10.626, 3.214, 9.08], [0.958, 6.356, 9.961], [7.54, 6.449, 10.069], [4.592, 3.935, 2.232], [7.094, 10.314, 7.651], [1.754, 7.645, 3.88], [1.361, 10.384, 2.331], [3.312, 10.383, 0.305], [1.698, 4.918, 1.77], [5.773, 4.912, 5.244], [0.553, 9.18, 9.982], [2.41, 1.247, 8.704], [9.37, 6.417, 4.417], [4.124, 5.797, 0.041], [0.09, 3.836, 5.293], [10.605, 7.455, 2.01], [2.884, 1.906, 1.604], [5.596, 8.2, 0.483], [6.389, 2.165, 1.741], [4.494, 6.067, 7.461], [2.261, 10.324, 5.639]], "Ge": [[3.259, 8.348, 8.978], [8.194, 9.772, 10.347], [4.872, 6.885, 3.141], [4.674, 3.516, 9.259]], "O": [[7.072, 8.62, 7.244], [1.264, 2.519, 8.251], [2.98, 0.48, 7.044], [9.114, 6.783, 2.702], [5.87, 6.432, 10.511], [9.434, 10.646, 3.974], [9.691, 4.72, 4.203], [0.847, 10.519, 8.693], [4.278, 5.756, 1.921], [8.753, 0.356, 7.313], [4.037, 2.197, 8.416], [2.826, 1.405, 10.574], [3.933, 7.683, 7.558], [1.381, 0.322, 4.175], [0.115, 4.095, 1.651], [5.934, 0.677, 6.785], [1.554, 9.767, 0.603], [6.934, 3.7, 5.525], [4.103, 4.916, 6.221], [7.009, 10.557, 9.379], [9.562, 9.428, 9.284], [8.086, 4.848, 0.001], [4.668, 2.022, 2.06], [4.991, 9.887, 0.7], [7.236, 2.308, 0.234], [1.014, 1.501, 1.999], [7.445, 8.18, 10.658], [0.777, 8.794, 2.865], [8.802, 3.091, 8.779], [9.164, 2.233, 2.243], [4.049, 10.527, 5.014], [6.094, 6.276, 4.199], [1.822, 3.917, 5.091], [3.5, 7.742, 3.805], [6.899, 0.763, 2.7], [0.625, 6.47, 7.214], [3.393, 10.038, 9.222], [1.278, 6.372, 2.65], [4.053, 5.203, 8.902], [6.396, 3.706, 8.805], [2.224, 5.568, 0.197], [0.222, 7.183, 4.83], [10.094, 2.211, 5.109], [4.413, 4.217, 4.026], [6.157, 6.126, 6.874], [10.64, 5.055, 9.276], [5.729, 8.148, 2.286], [4.588, 3.977, 0.286], [2.738, 3.584, 2.142], [3.886, 7.672, 10.499], [8.974, 10.229, 1.164], [8.298, 6.454, 8.387], [4.042, 2.364, 5.66], [8.522, 6.715, 5.891], [10.6, 7.482, 0.264], [1.88, 8.58, 5.719], [9.882, 4.178, 6.79], [6.469, 3.817, 2.368], [10.137, 8.738, 7.003], [0.41, 0.167, 6.304], [10.41, 2.262, 10.517], [1.55, 7.871, 9.143], [3.08, 0.122, 2.177]], "Si": [[10.208, 10.252, 7.684], [4.397, 0.915, 6.281], [7.459, 7.096, 7.028], [3.405, 3.776, 5.243], [10.55, 2.489, 1.389], [10.576, 0.695, 4.84], [0.558, 7.791, 6.323], [7.632, 3.443, 9.856]], "Y": [[8.228, 2.616, 6.647], [5.033, 10.258, 2.943], [8.508, 4.516, 2.326]]}}, "run_times": ["melt and quench on the learned potential PET-MAD-S 1.6 (with VASP's single points, to correct its pressure), 6 runs (98 to 101 atoms): 6,228 to 6,896 s each on 4 vCPUs (AMD EPYC).", "r²SCAN+rVV10 relaxation in VASP, 6 runs (98 to 101 atoms): 314 to 759 s each on 16 vCPUs (AMD EPYC, Intel Xeon).", "r²SCAN response to a field in VASP, 4 runs (98 to 101 atoms): 580 to 1,502 s each on 16 vCPUs (AMD EPYC, Intel Xeon).", "r²SCAN+rVV10 force constants in VASP, 4 runs (98 to 101 atoms): 905 to 1,277 s each on 16 vCPUs (AMD EPYC, Intel Xeon).", "r²SCAN+rVV10 elastic constants in VASP, 6 runs (98 to 101 atoms): 1,300 to 1,836 s each on 16 vCPUs (AMD EPYC, Intel Xeon).", "HSE06 levels in VASP, 4 runs (98 to 101 atoms): 140 to 209 s each on 16 vCPUs (AMD EPYC, Intel Xeon).", "r²SCAN optical spectrum in VASP, 4 runs (98 to 101 atoms): 367 to 1,618 s each on 16 vCPUs (AMD EPYC, Intel Xeon)."]}